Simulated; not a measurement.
{"formula": "Sr3Ti2VO8", "space_group": "P-3m1", "property": "orbital make-up of the electronic states", "method": {"name": "r²SCAN+U (U = 1.4 eV on Ti and 1 eV on V), with Löwdin's projections of the states", "program": "our DFT code", "known_error": "In our tests on eleven compounds of Cr to Ni, VASP's U, which acts on other orbitals than our DFT code's, gave the d states 1 to 9 points more of the valence edge, in one made the lowest empty state another band's, and moved the d states' centre up by up to 0.4 eV and the anion's p down by up to 0.6 in the five where those were compared, while another choice of orbitals often changes a share by 10 to 60% of itself."}, "notes": ["Our DFT code projects the states on free atoms' orbitals, made orthogonal by Löwdin's method, and our own script averages over energy, so counts and shares are approximate.", "A shell's centre is the mean energy of the middle 80% of its filled states, over all its element's atoms, and its marks are the means around their 10% and 90% points. Its count includes its share of the bonds, so a formally empty shell has one too.", "What a shell has below the lowest energy that is counted, as in the 2s bands of N, O and F, is left out, so its count can be short.", "Energies are from the valence-band top, and states are counted down to −12 eV. A shell may have gaps between its marks, so its centre is a mean and needn't be a level. Weight in a distant band can pull a mark far out, and the centre too.", "The U lowers the filled states of the shell that it acts on and raises the empty ones, so these figures depend on its size.", "The shares of the highest filled and the lowest empty state are means over any states that are degenerate with them. Those within 0.3 eV can differ, since a flatter band nearby can outweigh that state.", "The rest of the states lies in shells that aren't named, such as most elements' outer s, or in no orbital, as between the atoms. At the lowest empty state it is so large that the named shells are a poor description. Most metals' empty p shells aren't projected on, so their neighbours' counts and shares take in part of that weight.", "The empty d shell of Sr is projected on for the shares, and not for the counts.", "The d shell of Sr is wide enough to take in part of the neighbours' states, so its weight in the filled states can be too high.", "The remaining notes are on the crystal's structure and ground state.", "In our tests on oxides, the gap in r²SCAN with a U missed measured ones by 0.5 eV on average, and was about as often too wide as too narrow.", "r²SCAN+U can choose the wrong magnetic order, or give one to a crystal that really has none."], "caution": "The crystal's structure or ground state is in some doubt; see the notes after the results.", "structure": {"cell": {"a": 5.649, "c": 7.18}, "sites": [["Sr", "1a", 0, 0, 0], ["Sr", "2d", "1/3", "2/3", 0.3624], ["Ti", "2d", "1/3", "2/3", 0.7946], ["V", "1b", 0, 0, 0.5], ["O", "2d", "1/3", "2/3", 0.0425], ["O", "6i", 0.1656, 0.8344, 0.6847]], "relaxed_in": "r²SCAN+U (U = 1.4 eV on Ti and 1 eV on V)", "starting_structure": "a calculated one from the Alexandria database"}, "values": {"filled_shells": {"Ti 3d": {"electrons_per_atom": 2.1, "centre_eV": -5.33, "lower_mark_eV": -6.2, "upper_mark_eV": -3.6}, "V 3d": {"electrons_per_atom": 3.5, "centre_eV": -1.41, "lower_mark_eV": -5.7, "upper_mark_eV": -0.1}, "O 2p": {"electrons_per_atom": 5.1, "centre_eV": -4.76, "lower_mark_eV": -6.0, "upper_mark_eV": -3.5}}, "shares_within_0.3_eV_of_the_valence_band_top_percent": {"V 3d": 81, "O 2p": 10, "Ti 3d": 6, "Sr 4d": 2, "the rest": 1}, "shares_within_0.3_eV_of_the_conduction_band_bottom_percent": {"Ti 3d": 47, "Sr 4d": 12, "V 3d": 10, "O 2p": 8, "the rest": 24}, "shares_of_the_highest_filled_state_percent": {"V 3d": 82, "O 2p": 13, "Ti 3d": 2, "Sr 4d": 2, "the rest": 1}, "shares_of_the_lowest_empty_state_percent": {"Sr 4d": 18, "Ti 3d": 15, "V 3d": 9, "O 2p": 5, "the rest": 54}}, "ground_state": {"method": "r²SCAN+U", "program": "our DFT code", "energy_above_hull_meV_per_atom": 92, "magnetic_order": "antiferromagnetic"}, "notes_on_the_results": {"notes": ["The remaining notes are on the crystal's structure and ground state.", "The lowest calculated mixture of competing phases rests on the fitted energy of V, with which that metal's compounds are usually off by 0.1 eV for each of its atoms, and seldom by over 0.3. Alloys and other metal-rich compounds of V are left out in r²SCAN+U, and one of them might lower the mixture."]}, "run_times": {"this_property": ["Our DFT code, r²SCAN+U single point with density of states, 2 runs (28 atoms, 5×5×5 k-mesh, 12×12×12 k-mesh for the density of states, spin-polarised): 4.1 to 4.2 min each on 16 vCPUs (AMD EPYC).", "Of these, the runs added for the analysis of the shells (methods run: r²SCAN+U) used 65 vCPU-minutes.", "Of these, the runs added for the analysis of the band edges (methods run: r²SCAN+U) used 67 vCPU-minutes.", "A calculation may also rest on runs that weren't added for it."]}}